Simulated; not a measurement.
{"formula": "AgCrHfS4", "space_group": "Cm", "property": "infrared spectrum", "method": {"name": "r²SCAN, from the harmonic vibrations at Γ and the Born charges, with those charges from Berry phases, and with the electronic permittivity in PBEsol+U (U = 2.8 eV on Cr)", "program": "dft", "known_error": "In our tests of r²SCAN on 200 measured infrared and Raman lines of 41 crystals, half of the frequencies were within 1.6% and nine in ten within 7%, soft ones worst, but no intensity was compared with a measurement; none of those tests was on a magnet."}, "notes": ["By symmetry, the optical modes are 12A′ + 6A″, seen in both Raman and infrared spectra.", "Only a few kinds of bond are examined in naming a mode's motion, so it may also stretch others.", "The lines are at their harmonic, transverse frequencies. Stability away from Γ wasn't calculated. Intensities are areas, averaged over directions and for a mole of the formula as it's written. A relative one has the largest as 100. Brackets give the direction of the field that is absorbed. Only the main shares of the kinetic energy are given.", "The values leave out spin–orbit coupling.", "The remaining notes are on the crystal's structure and ground state.", "r²SCAN can choose the wrong magnetic order, or give one to a crystal that really has none."], "caution": "Some of these results are doubtful; see the notes after them.", "structure": {"cell": {"a": 14.418, "b": 3.602, "c": 6.129, "beta": 116.98}, "sites": [["Ag", "2a", 0, 0, 0], ["Cr", "2a", 0.2532, 0, 0.2894], ["Hf", "2a", 0.7467, 0, 0.767], ["S", "2a", 0.135, 0, 0.4822], ["S", "2a", 0.358, 0, 0.0694], ["S", "2a", 0.6464, 0, 0.0186], ["S", "2a", 0.8591, 0, 0.5501]], "relaxed_in": "r²SCAN", "starting_structure": "a calculated one from the Materials Project"}, "values": {"infrared_active_lines": 18, "strongest_line_cm-1": 207, "its_intensity_km_per_mol": 609, "total_intensity_km_per_mol": 2868, "highest_polar_longitudinal_frequency_cm-1": 360, "lines": [{"frequency_cm-1": 25, "symmetry": "A″ (∥ b)", "relative_intensity": 1, "raman_active": true, "kinetic_energy": "Ag 76%"}, {"frequency_cm-1": 58, "symmetry": "A′ (⊥ b)", "relative_intensity": 0, "raman_active": true, "kinetic_energy": "Ag 76%, Hf 16%"}, {"frequency_cm-1": 88, "symmetry": "A″ (∥ b)", "relative_intensity": 46, "raman_active": true, "kinetic_energy": "Hf 41%, S 31%, Cr 27%"}, {"frequency_cm-1": 96, "symmetry": "A′ (⊥ b)", "relative_intensity": 2, "raman_active": true, "kinetic_energy": "Ag 41%, Hf 40%"}, {"frequency_cm-1": 117, "symmetry": "A′ (⊥ b)", "relative_intensity": 28, "raman_active": true, "kinetic_energy": "Cr 33%, S 27%, Hf 24%"}, {"frequency_cm-1": 139, "symmetry": "A′ (⊥ b)", "relative_intensity": 39, "raman_active": true, "kinetic_energy": "S 46%, Ag 19%, Cr 18%"}, {"frequency_cm-1": 207, "symmetry": "A″ (∥ b)", "relative_intensity": 100, "raman_active": true, "kinetic_energy": "S 87%", "motion": "stretches Hf–S"}, {"frequency_cm-1": 223, "symmetry": "A′ (⊥ b)", "relative_intensity": 6, "raman_active": true, "kinetic_energy": "S 95%", "motion": "stretches Cr–S"}, {"frequency_cm-1": 235, "symmetry": "A″ (∥ b)", "relative_intensity": 7, "raman_active": true, "kinetic_energy": "S 97%", "motion": "stretches Cr–S"}, {"frequency_cm-1": 257, "symmetry": "A′ (⊥ b)", "relative_intensity": 93, "raman_active": true, "kinetic_energy": "S 74%, Cr 18%", "motion": "stretches Hf–S and Cr–S"}, {"frequency_cm-1": 263, "symmetry": "A″ (∥ b)", "relative_intensity": 0, "raman_active": true, "kinetic_energy": "S 99%", "motion": "stretches Hf–S"}, {"frequency_cm-1": 276, "symmetry": "A″ (∥ b)", "relative_intensity": 72, "raman_active": true, "kinetic_energy": "S 53%, Cr 47%", "motion": "stretches Cr–S"}, {"frequency_cm-1": 280, "symmetry": "A′ (⊥ b)", "relative_intensity": 14, "raman_active": true, "kinetic_energy": "S 82%, Cr 17%"}, {"frequency_cm-1": 283, "symmetry": "A′ (⊥ b)", "relative_intensity": 16, "raman_active": true, "kinetic_energy": "S 53%, Cr 40%", "motion": "stretches Cr–S"}, {"frequency_cm-1": 293, "symmetry": "A′ (⊥ b)", "relative_intensity": 13, "raman_active": true, "kinetic_energy": "S 96%", "motion": "stretches Hf–S"}, {"frequency_cm-1": 313, "symmetry": "A′ (⊥ b)", "relative_intensity": 8, "raman_active": true, "kinetic_energy": "S 94%"}, {"frequency_cm-1": 333, "symmetry": "A′ (⊥ b)", "relative_intensity": 19, "raman_active": true, "kinetic_energy": "S 65%, Cr 31%", "motion": "stretches Cr–S"}, {"frequency_cm-1": 357, "symmetry": "A′ (⊥ b)", "relative_intensity": 6, "raman_active": true, "kinetic_energy": "S 94%", "motion": "stretches Hf–S"}]}, "ground_state": {"method": "r²SCAN", "program": "dft", "energy_above_hull_meV_per_atom": 27, "magnetic_order": "antiferromagnetic"}, "notes_on_the_results": {"notes": ["HSE06 gave no electronic permittivity. The response to a field didn't converge with the k-points of our usual mesh, and no finer one was run. So PBEsol stood in for HSE06, with a U of 2.8 eV on Cr. In our tests PBEsol+U's value was 8 to 34% above HSE06's in seven magnets, and 81% in one with a narrow gap, so it doesn't compare well with another crystal's in HSE06.", "The second strongest line, at 257 cm⁻¹, is 93% as strong as the strongest, so a small error could make them change places.", "The Born charges, as means over directions and each element's atoms, are 1.33 for Ag, 2.11 for Cr, 5.40 for Hf and −2.21 for S. A line's dipole needn't follow from the mean Born charges, since their principal values run from 0.85 to 3.00 for Cr, from 2.68 to 6.82 for Hf and from −3.20 to −1.00 for S.", "The remaining notes are on the crystal's structure and ground state.", "Another structure of this formula, one from the Materials Project in space group Imma, lies 23 meV per atom below the crystal.", "Without a U, the gap in r²SCAN of a compound with moments on an open d shell can be several times too narrow."]}, "run_times": {"this_property": ["r²SCAN finite-difference Γ-point phonons with their ground state (14 atoms, 108 k-points, spin-polarised): 6.2 min on 16 vCPUs (AMD EPYC).", "r²SCAN single point with Berry-phase polarisation, 29 runs (14 atoms, 10×10×10 k-mesh, spin-polarised): 79 s to 7.1 min each on 16 vCPUs, summing to 1.7 h.", "HSE06 single point (14 atoms, 36 k-points, spin-polarised): 55 s on 16 vCPUs (AMD EPYC).", "HSE06 DFPT permittivity and Born charges with their ground state (14 atoms, 36 k-points, spin-polarised): 40 min on 32 vCPUs (Intel Xeon).", "PBEsol+U single point (14 atoms, 40 k-points, spin-polarised): 17 s on 4 vCPUs (AMD EPYC).", "PBEsol+U single point (14 atoms, 144 k-points, spin-polarised): 11 s on 16 vCPUs (AMD EPYC).", "PBEsol+U single point with band energies, 4 runs (14 atoms, 144 k-points, spin-polarised): from 10 s (bands at 17 k-points) to 21 s (bands at 126 k-points) on 16 vCPUs (AMD EPYC), summing to 54 s.", "PBEsol+U DFPT permittivity and Born charges with their ground state (14 atoms, 108 k-points, 240-point k-mesh for the density and further k-points of its own for the field's response, spin-polarised): 5.0 min on 16 vCPUs (Intel Xeon).", "Together these used 52 vCPU-hours."]}}